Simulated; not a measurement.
{"material": "amorphous SiO₂/largely crystalline HfO₂ with an oxide layer of 75% P and 25% Li", "family": "dipole layers between amorphous silica and largely crystalline hafnia", "design": {"dopant": "Li", "codopant": "P", "share": 75}, "added_cations_1e14_per_cm2": {"Li": 1.81, "P": 5.44}, "method": "Learned potentials made this structure. NEP89 quenched the two films, and PET-MAD relaxed them, and then, with every mass set to 25 u, melted the middle of the stack at 5000 K, held it at 3200 K for 4.5 ps, cooled it to 1400 K in 9 ps and then to 100 K, and relaxed it. r²SCAN at 500 eV (PAW, Γ point, dipole correction) then relaxed it for up to 12 steps, towards 0.12 eV/Å. Atoms tagged 0 stayed where the potentials put them, and those tagged 2 moved as one body. The undoped stacks' and crystalline oxides' values were calculated beforehand in the DFT code, with the same PAW files. A threshold shift is the vacuum step of a blank, which is the same stack with a layer of HfO₂, less this stack's. In trials with P alone, no chain of bonds joined the silica to the hafnia in 3 of 16 cells. The shift of such a cell is that of two separate faces with the oxide between them, and not of a bonded gate stack.", "check_against_measurements": "This method missed its check: for six elements, differences between mean shifts were 0.32 V off, where 0.25 was allowed and predicting no change gives 0.44. That supports a large change's direction, and not its size. The other quantities are unchecked. No measured shift was compared for Li. No measured shift was compared for P.", "limits": "There is no silicon channel, gate metal or fixed charge, and the layer was put at the interface by hand. The potentials have no explicit long-range electrostatics. PET-MAD's energies favour large dipoles more than r²SCAN's do, so it probably exaggerates differences between layers. The slab's free faces can set its gap. The melt's height is fixed by an assumed volume for each oxide, which the added thickness mostly repeats.", "note": "This is one small glass. Its step scatters from glass to glass by 0.6 to 1.2 V, depending on the layer, so only the mean of many is a prediction. A state's shares are as the DFT code divides it among the atoms, and another division would give other shares.", "zero_of_the_shifts": "The blank only adds HfO₂ to HfO₂, which should shift nothing, yet its vacuum step lies 0.26 ± 0.05 V from that of the stack with no layer, for an unknown cause. So the zero of these shifts is unsure by about that much, and those from the blank were mostly more negative than the measured ones.", "threshold_shift_of_all_cells_V": {"mean": -0.681, "standard_error": 0.123, "cells": 127, "mean_from_the_stack_with_no_layer": -0.417}, "r2SCAN": {"vacuum_step_hafnia_less_silica_eV": -1.159, "slab_gap_eV": 4.534, "highest_filled_state_shares": {"O": 0.95, "Si": 0.0, "Hf": 0.05, "P": 0.0, "Li": 0.0}, "lowest_empty_state_shares": {"O": 0.39, "Si": 0.0, "Hf": 0.61, "P": 0.0, "Li": 0.0}, "threshold_shift_V": -0.501, "largest_force_left_eV_per_angstrom": 0.116, "dopants": {"Li": {"effective_coordination_number": 2.37, "oxygen_bond_angstrom": 1.985, "share_of_its_oxygens_on_Si": 0.2, "share_of_its_oxygens_on_Hf": 0.0}, "P": {"effective_coordination_number": 3.87, "oxygen_bond_angstrom": 1.538, "share_of_its_oxygens_on_Si": 0.0, "share_of_its_oxygens_on_Hf": 0.67}}, "Si_O_Si_bridges": 48, "oxygens_on_one_Si": 0, "O_O_bonds": 0}, "structure_from_the_learned_potentials": {"cell_angstrom": [10.5, 10.5, 30.0], "elements": "O O O O O O Si O O O O Si O Si O O O O O O Si Si O O O Si O O Si Si O O Si O O O Si Si O O O Si O Si O Si O O O O O Si Si Si O O Si Si O Si O Si O Si O O O Si O O O Si O Hf Hf O O Hf O Hf Hf O O Hf O O Hf O O O O O Hf Hf Hf O O O O O O Hf O Hf O O O Hf O Hf O Hf Hf Hf O O Hf O O O O O O Hf O O O O O O O O Hf O O O Hf Hf O O Hf Hf O O P O O P O O P O Li O P P O O O O O O O O Li O O P", "tags": "011100101001001010101011100101000010110010110100011001110010010011011101122211221122222221111111222122221222111221111121211112221121122121222111111111111111111111111111", "positions_angstrom": [[5.513, 0.102, 5.7], [9.725, 0.674, 10.053], [0.071, 6.42, 12.275], [6.227, 7.04, 10.44], [1.048, 9.253, 6.464], [4.401, 6.578, 8.588], [4.32, 3.546, 9.8], [0.268, 1.223, 5.659], [5.708, 0.971, 12.667], [9.171, 1.807, 7.645], [7.974, 6.078, 5.531], [4.488, 2.019, 12.375], [6.774, 4.021, 6.509], [9.333, 6.546, 8.272], [8.172, 0.27, 12.198], [2.059, 8.61, 8.777], [9.673, 8.804, 11.322], [5.366, 3.629, 8.591], [9.367, 6.638, 9.893], [2.837, 3.448, 9.15], [5.12, 7.693, 9.49], [8.251, 4.642, 6.309], [4.409, 4.847, 10.777], [8.022, 6.887, 12.24], [5.096, 4.192, 15.876], [6.03, 10.327, 8.714], [4.247, 4.987, 6.546], [6.424, 0.084, 10.252], [10.263, 1.562, 8.798], [2.541, 8.816, 10.29], [8.074, 7.434, 7.718], [4.642, 2.486, 6.292], [9.298, 1.867, 6.025], [9.106, 3.44, 5.587], [0.358, 0.471, 12.429], [2.879, 0.58, 6.199], [6.611, 10.385, 11.854], [1.57, 6.155, 11.705], [4.71, 0.629, 8.173], [7.489, 8.835, 5.604], [3.122, 1.218, 12.82], [4.408, 0.924, 6.583], [1.947, 7.624, 11.182], [1.815, 0.973, 11.87], [7.22, 0.104, 7.66], [4.306, 5.056, 12.386], [5.75, 8.758, 8.477], [9.016, 5.047, 7.699], [2.831, 7.26, 6.643], [1.605, 2.466, 11.27], [2.202, 10.304, 10.801], [1.318, 0.357, 6.579], [1.547, 7.996, 7.37], [1.489, 3.52, 10.049], [2.759, 5.589, 12.706], [1.872, 2.806, 17.401], [7.268, 7.373, 6.284], [4.265, 6.544, 6.966], [6.275, 8.859, 12.35], [5.257, 3.793, 6.978], [1.049, 0.831, 8.116], [6.46, 7.253, 12.03], [5.643, 7.14, 6.324], [7.098, 10.354, 6.049], [4.551, 2.259, 10.761], [4.132, 8.582, 10.412], [0.276, 7.023, 7.652], [9.62, 10.414, 11.504], [5.412, 6.216, 12.792], [0.187, 3.063, 9.242], [8.124, 0.929, 5.387], [9.4, 7.194, 11.432], [0.504, 4.885, 18.968], [0.428, 1.864, 24.182], [0.428, 7.119, 24.181], [5.681, 3.017, 24.604], [9.882, 2.534, 17.245], [6.0, 3.424, 19.305], [9.182, 8.268, 24.605], [9.179, 9.704, 23.077], [0.673, 0.669, 20.552], [9.269, 10.192, 20.85], [2.173, 8.266, 24.607], [7.428, 7.12, 24.186], [7.428, 0.614, 22.596], [3.927, 0.614, 22.594], [2.178, 4.453, 23.084], [5.679, 8.268, 24.613], [9.179, 5.826, 24.554], [0.102, 7.478, 18.847], [5.368, 1.629, 19.908], [2.238, 4.61, 20.946], [3.91, 5.383, 17.089], [0.946, 6.734, 17.19], [7.236, 0.679, 20.436], [8.954, 7.417, 20.661], [7.432, 3.341, 22.789], [3.928, 5.866, 22.599], [0.431, 5.857, 22.601], [7.685, 10.31, 18.81], [0.43, 3.331, 22.792], [3.928, 7.116, 24.185], [5.675, 0.576, 24.551], [2.177, 9.701, 23.076], [6.787, 2.388, 14.957], [0.428, 8.581, 22.782], [2.181, 5.824, 24.555], [5.68, 4.457, 23.08], [4.533, 3.547, 13.018], [3.946, 0.139, 20.18], [5.284, 7.014, 20.05], [5.678, 9.705, 23.081], [9.182, 4.455, 23.083], [7.388, 6.092, 20.486], [5.692, 9.895, 21.02], [9.149, 4.834, 20.851], [2.037, 3.38, 19.345], [7.854, 2.522, 19.841], [2.176, 3.013, 24.612], [7.492, 4.904, 18.88], [3.929, 3.339, 22.795], [2.56, 1.777, 20.347], [2.24, 5.595, 16.088], [3.424, 6.187, 20.485], [1.37, 5.041, 10.55], [9.177, 0.574, 24.549], [3.929, 8.588, 22.796], [0.428, 0.607, 22.597], [5.822, 4.638, 20.936], [0.17, 2.478, 19.818], [7.427, 5.867, 22.601], [0.354, 10.131, 18.747], [8.997, 8.856, 19.07], [9.179, 3.016, 24.609], [5.676, 5.826, 24.554], [1.961, 7.258, 20.943], [7.429, 1.87, 24.178], [0.223, 6.311, 20.503], [7.427, 8.588, 22.794], [2.177, 0.572, 24.548], [3.927, 1.866, 24.18], [9.261, 3.731, 18.875], [2.201, 9.886, 20.964], [8.196, 6.886, 15.406], [9.149, 8.211, 15.596], [1.709, 8.73, 17.091], [0.052, 7.569, 15.49], [5.596, 7.811, 18.711], [0.803, 2.634, 15.122], [2.774, 0.146, 18.333], [0.726, 2.224, 16.539], [9.568, 4.889, 14.496], [0.912, 4.451, 14.654], [2.751, 6.327, 18.525], [8.802, 5.421, 15.633], [1.53, 10.097, 17.683], [6.51, 2.874, 17.401], [9.615, 5.456, 16.962], [7.145, 7.733, 18.901], [0.993, 0.607, 16.576], [7.48, 4.647, 15.947], [4.856, 9.114, 18.716], [4.059, 4.081, 18.698], [5.232, 6.916, 17.501], [7.925, 0.676, 14.591], [8.731, 9.268, 14.64], [8.969, 8.648, 17.051], [6.439, 3.414, 15.967]]}, "structure_after_r2SCAN": {"cell_angstrom": [10.5, 10.5, 30.0], "elements": "O O O O O O Si O O O O Si O Si O O O O O O Si Si O O O Si O O Si Si O O Si O O O Si Si O O O Si O Si O Si O O O O O Si Si Si O O Si Si O Si O Si O Si O O O Si O O O Si O Hf Hf O O Hf O Hf Hf O O Hf O O Hf O O O O O Hf Hf Hf O O O O O O Hf O Hf O O O Hf O Hf O Hf Hf Hf O O Hf O O O O O O Hf O O O O O O O O Hf O O O Hf Hf O O Hf Hf O O P O O P O O P O Li O P P O O O O O O O O Li O O P", "tags": "011100101001001010101011100101000010110010110100011001110010010011011101122211221122222221111111222122221222111221111121211112221121122121222111111111111111111111111111", "positions_angstrom": [[5.513, 0.102, 5.7], [9.73, 0.669, 10.041], [0.074, 6.455, 12.295], [6.248, 7.048, 10.424], [1.048, 9.253, 6.464], [4.401, 6.578, 8.588], [4.32, 3.544, 9.796], [0.268, 1.223, 5.659], [5.785, 1.018, 12.66], [9.171, 1.807, 7.645], [7.974, 6.078, 5.531], [4.522, 1.999, 12.355], [6.774, 4.021, 6.509], [9.333, 6.546, 8.272], [8.229, 0.172, 12.193], [2.059, 8.61, 8.777], [9.762, 8.792, 11.243], [5.366, 3.629, 8.591], [9.374, 6.612, 9.89], [2.837, 3.448, 9.15], [5.125, 7.693, 9.486], [8.251, 4.642, 6.309], [4.427, 4.843, 10.772], [8.049, 6.943, 12.224], [6.607, 3.866, 15.794], [6.03, 10.327, 8.714], [4.247, 4.987, 6.546], [6.44, 0.075, 10.256], [10.263, 1.562, 8.798], [2.541, 8.741, 10.301], [8.074, 7.434, 7.718], [4.642, 2.486, 6.292], [9.298, 1.867, 6.025], [9.106, 3.44, 5.587], [0.356, 0.474, 12.447], [2.879, 0.58, 6.199], [6.648, 10.39, 11.866], [1.57, 6.091, 11.782], [4.71, 0.629, 8.173], [7.489, 8.835, 5.604], [3.19, 1.136, 12.759], [4.408, 0.924, 6.583], [2.01, 7.5, 11.156], [1.843, 0.908, 11.874], [7.22, 0.104, 7.66], [4.354, 5.049, 12.375], [5.75, 8.758, 8.477], [9.016, 5.047, 7.699], [2.831, 7.26, 6.643], [1.651, 2.378, 11.24], [2.146, 10.203, 10.832], [1.318, 0.357, 6.579], [1.547, 7.996, 7.37], [1.496, 3.476, 10.07], [2.805, 5.528, 12.75], [3.368, 2.532, 17.287], [7.268, 7.373, 6.284], [4.265, 6.544, 6.966], [6.267, 8.868, 12.351], [5.257, 3.793, 6.978], [1.049, 0.831, 8.116], [6.482, 7.274, 12.008], [5.643, 7.14, 6.324], [7.098, 10.354, 6.049], [4.574, 2.26, 10.749], [4.14, 8.572, 10.415], [0.276, 7.023, 7.652], [9.662, 10.389, 11.468], [5.457, 6.21, 12.763], [0.188, 3.055, 9.253], [8.124, 0.929, 5.387], [9.434, 7.202, 11.412], [1.951, 4.363, 18.95], [1.951, 1.39, 24.106], [1.952, 6.645, 24.104], [7.204, 2.544, 24.528], [11.371, 2.189, 17.222], [7.471, 2.962, 19.207], [10.705, 7.795, 24.529], [10.702, 9.23, 23.0], [2.203, 0.176, 20.487], [10.8, 9.686, 20.765], [3.697, 7.793, 24.53], [8.951, 6.647, 24.109], [8.951, 0.141, 22.52], [5.451, 0.141, 22.518], [3.702, 3.98, 23.008], [7.202, 7.795, 24.537], [10.702, 5.353, 24.478], [1.708, 7.02, 18.722], [6.889, 1.148, 19.788], [3.764, 4.151, 20.872], [5.338, 4.995, 17.026], [2.381, 6.554, 16.878], [8.753, 0.174, 20.347], [10.501, 6.93, 20.526], [8.955, 2.867, 22.713], [5.452, 5.392, 22.522], [1.955, 5.384, 22.525], [9.248, 9.841, 18.709], [1.953, 2.858, 22.715], [5.451, 6.643, 24.109], [7.199, 0.103, 24.474], [3.701, 9.228, 22.999], [8.317, 2.138, 14.825], [1.952, 8.108, 22.706], [3.704, 5.351, 24.479], [7.203, 3.984, 23.003], [4.54, 3.53, 13.025], [5.469, -0.315, 20.073], [6.831, 6.571, 19.979], [7.201, 9.232, 23.005], [10.705, 3.982, 23.007], [8.91, 5.625, 20.412], [7.202, 9.424, 20.94], [10.648, 4.357, 20.822], [3.53, 2.935, 19.289], [9.314, 2.033, 19.815], [3.7, 2.54, 24.536], [9.027, 4.435, 18.825], [5.452, 2.866, 22.718], [4.069, 1.309, 20.263], [3.748, 5.41, 15.949], [4.968, 5.73, 20.42], [1.357, 4.956, 10.656], [10.701, 0.1, 24.473], [5.453, 8.115, 22.72], [1.951, 0.134, 22.521], [7.328, 4.174, 20.85], [1.685, 1.974, 19.797], [8.951, 5.394, 22.525], [1.882, 9.728, 18.623], [10.547, 8.373, 18.953], [10.702, 2.543, 24.533], [7.2, 5.353, 24.477], [3.497, 6.786, 20.887], [8.952, 1.397, 24.102], [1.783, 5.836, 20.387], [8.951, 8.115, 22.718], [3.7, 0.098, 24.471], [5.451, 1.393, 24.104], [10.745, 3.208, 18.938], [3.741, 9.413, 20.875], [9.655, 6.579, 15.212], [10.598, 7.899, 15.399], [3.2, 8.466, 16.857], [1.509, 7.349, 15.099], [7.124, 7.358, 18.628], [2.188, 2.372, 15.06], [4.3, -0.222, 18.203], [2.197, 1.945, 16.468], [10.894, 4.53, 14.234], [2.244, 4.118, 14.389], [4.261, 5.848, 18.499], [10.27, 5.113, 15.435], [3.037, 9.791, 17.548], [8.023, 2.504, 17.291], [11.232, 5.224, 16.639], [8.675, 7.279, 18.771], [2.495, 0.334, 16.483], [9.01, 4.34, 15.944], [6.38, 8.662, 18.632], [5.556, 3.618, 18.621], [6.723, 6.456, 17.439], [9.308, 0.441, 14.499], [10.036, 9.026, 14.621], [10.637, 8.145, 16.921], [7.956, 3.112, 15.881]]}, "run_times": ["melt and quench of 2 cells with the learned potential PET-MAD, 64 runs (168 atoms): 2,181 to 4,657 s each on 4 vCPUs (AMD EPYC, Intel Xeon).", "r²SCAN relaxation, 128 runs (168 atoms): 106 to 568 s each on 16 vCPUs (AMD EPYC, Intel Xeon).", "HSE06 single point, 4 runs (168 atoms): 390 to 736 s each on 16 vCPUs (AMD EPYC, Intel Xeon)."]}